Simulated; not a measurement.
{"formula": "Cu2(OH)3Cl", "space_group": "P2_1/m", "property": "effective masses", "method": {"name": "r²SCAN+rVV10 without spin–orbit coupling or phonons, as the bare bands' conductivity masses, averaged over each edge's carriers at 300 K", "program": "The DFT code and BoltzTraP2 26.3.1", "known_error": "We have no test on magnets or on bands as narrow as its electrons' and holes', whose masses depend strongly on the functional, and whose real carriers often hop as small polarons."}, "notes": ["The layers lie in the bc plane.", "A carrier's mass is the harmonic mean over directions.", "The distance to the next band is the least at one k-point, among the states within 0.1 eV of the edge.", "The moments are held in their order, which a real crystal may have lost at 300 K. Another order, even of nearly the same energy, can halve or double a heavy mass.", "Values are capped at 50 mₑ. A heavier mass is only rough, and the interpolation's noise can make it far too light.", "The remaining notes are on the crystal's structure and ground state.", "Without a U, the gap in r²SCAN+rVV10 of a compound with moments on an open d shell can be several times too narrow.", "r²SCAN+rVV10 can choose the wrong magnetic order, or give one to a crystal that really has none."], "caution": "Some of these results are doubtful; see the notes after them.", "structure": {"cell": {"a": 5.674, "b": 6.053, "c": 5.606, "beta": 93.36}, "sites": [["Cu", "2a", 0, 0, 0], ["Cu", "2e", 0.0134, 0.25, 0.4974], ["O", "2e", 0.8264, 0.25, 0.8759], ["O", "4f", 0.1428, 0.5056, 0.6843], ["H", "2e", 0.6671, 0.25, 0.9309], ["H", "4f", 0.3132, 0.5314, 0.6999], ["Cl", "2e", 0.3765, 0.25, 0.2103]], "relaxed_in": "r²SCAN+rVV10", "starting_structure": "a calculated one from the Materials Project"}, "values": {"electron_mass_mₑ": 4.7, "electron_masses_by_direction_mₑ": {"along b": 1.8, "along [101]": 14, "along [10−1]": "over 50"}, "electron_mass_within_layers_mₑ": 3.3, "electron_density_of_states_mass_mₑ": 9.0, "effective_density_of_conduction_states_at_300_K_per_cm3": 6.7e+20, "distance_to_the_next_conduction_band_of_its_spin_eV": 0.0, "hole_mass_mₑ": 3.9, "hole_masses_by_direction_mₑ": {"along b": 1.6, "at 9° from [101]": 12, "at 8° from [10−1]": 22}, "hole_mass_within_layers_mₑ": 2.8, "hole_density_of_states_mass_mₑ": 4.5, "effective_density_of_valence_states_at_300_K_per_cm3": 2.4e+20, "distance_to_the_next_valence_band_of_its_spin_eV": 0.03}, "ground_state": {"method": "r²SCAN+rVV10", "program": "dft", "energy_above_hull_meV_per_atom": 6, "magnetic_order": "antiferromagnetic"}, "notes_on_the_results": {"notes": ["Electrons: 1.79 mₑ along b, 14.2 along [101] and 86 along [10−1], with a harmonic mean of 4.67. Within the layers the mass runs from 1.79 mₑ along b to 25.2 along c, with a harmonic mean of 3.33. Their density-of-states mass, with all bands and valleys, is 8.96 mₑ. Two bands of one spin meet at the edge.", "The gap of these bands, 1.05 eV, is well under HSE06's, 3.54, but HSE06 can overstate the gaps of such compounds, so either may be the nearer.", "The magnetic cell is twice as large as the crystal's primitive cell. That folds the bands, so the next band can be the same one, brought from another wavevector.", "The remaining notes are on the crystal's structure and ground state.", "The crystal lies 6 meV per atom above another structure of this formula, one from the Materials Project in space group P2_1/c."]}, "run_times": {"this_property": ["r²SCAN+rVV10 single point with band energies, 5 runs (36 atoms, 108 k-points, spin-polarised): from 27 s (bands at 48 k-points) to 2.7 min (bands at 258 k-points) on 16 vCPUs, summing to 7.0 min.", "BoltzTraP2, band interpolation and Boltzmann transport (36 atoms, 16 bands, 561 irreducible k-points): 8 s on 4 vCPUs (AMD EPYC).", "Together these used 1.9 vCPU-hours."]}}